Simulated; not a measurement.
{"formula": "Na3Cr3SiS8", "space_group": "R-3m", "property": "magnetic ground state among collinear orders", "method": {"name": "r²SCAN", "program": "dft", "known_error": "On insulators without a U in our tests, it told rightly whether a magnet has a net moment or is an antiferromagnet in 124 of 135, missed measured ordered moments by 0.4 μB on average, and gave an order to 9 of 22 that really have none. Its competing phases and elements may have used any of our builds. Put on one zero, their energies agreed within 0.13 meV per atom in nine of ten, but about one magnetic run in fifty ended in another state."}, "notes": ["The moments are spins alone, and a site's is that within a sphere whose radius is about 0.4 of its atom's shortest bond.", "A label such as S1 counts that element's sites, in the structure's order."], "caution": "Some of these results are doubtful; see the notes after them.", "structure": {"cell": {"a": 6.984, "c": 19.878}, "sites": [["Na", "9d", 0.5, 0, 0.5], ["Cr", "9e", 0.5, 0, 0], ["Si", "3a", 0, 0, 0], ["S", "6c", 0, 0, 0.2666], ["S", "18h", 0.1609, 0.8391, 0.0646]], "relaxed_in": "r²SCAN", "starting_structure": "a calculated one from the Alexandria database"}, "values": {"magnetic_order": "antiferromagnetic", "kind_of_order_is_decided_in_this_method": true, "net_moment_μB_per_formula_unit": 0.0, "site_moments_μB": {"Cr": [2.73, -2.73], "S1": [0.06, -0.06, 0.02, -0.02], "S2": [0.06, -0.06, 0.0]}, "list_of_orders": [{"order": "the ground state's order (spins opposed in 1/3 of the Cr–Cr pairs at 3.50 Å, 2/3 at 6.06 Å and 2/3 at 6.92 Å)", "energy_meV_per_magnetic_atom": -6.7}, {"order": "spins opposed in none of the Cr–Cr pairs at 3.50 Å, none at 6.06 Å and all at 6.92 Å", "energy_meV_per_magnetic_atom": -0.3}, {"order": "parallel spins", "energy_meV_per_magnetic_atom": 0}, {"order": "spins opposed in 2/3 of the Cr–Cr pairs at 3.50 Å, 1/3 at 6.06 Å and 1/3 at 6.92 Å", "energy_meV_per_magnetic_atom": 3.4}]}, "ground_state": {"method": "r²SCAN", "program": "dft", "energy_above_hull_meV_per_atom": 13}, "notes_on_the_results": {"notes": ["By their coarse meshes of k-points, the list's energies can be several meV off.", "Spins are opposed in 1/3 of the Cr–Cr pairs at 3.49 Å. The spins form (012) layers 2.6 Å apart, two up and two down.", "This is the lowest state found from seven collinear starts. The list's distances and energies, per Cr, are from rougher runs with fewer k-points, on the structure relaxed from parallel spins. With the two compared states relaxed and with the full k-points, this state lies 10.0 meV per Cr below parallel spins. The list leaves out further states, from +7.0 up.", "In its magnetic order, a distortion strains the crystal by up to 0.3% and shifts atoms by up to 0.03 Å, which is averaged out in the structure that is given.", "Without a U, the gap in r²SCAN of a compound with moments on an open d shell can be several times too narrow."]}}